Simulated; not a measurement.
{"material": "A free film of monoclinic (P2₁/c) ZrO2 with (011) faces, 12 layers of cations thick, at its crystal's own lattice, bare", "series": ["A free film of monoclinic (P2₁/c) ZrO2 with (011) faces, at its crystal's own lattice, bare. What changes is the thickness.", "A free film of a compound in the phase monoclinic (P2₁/c) with (011) faces, 12 layers of cations thick, at its crystal's own lattice, bare. What changes is the compound.", "A free film of ZrO2 with faces that come from the fluorite cube's {110}, 12 layers of cations thick, at its crystal's own lattice, bare. What changes is the phase and its face."], "method": "Plane-wave PAW DFT in VASP 6.6.1, with static nuclei and a 600 eV cutoff, on a neutral periodic film of Zr24O48 with 14 Å of vacuum and a dipole correction. It was cut from the crystal's r²SCAN+rVV10 structure (indexed on a cell of 5.130, 5.234 and 5.291 Å at 90.0°, 99.1° and 90.0°), with a face of 5.130 × 7.442 Å at 83.5°. Energies are on a 3×1 k-mesh that is shifted off Γ. Levels are on a 2×2 one with Γ, which can miss a band's edge, and so are HSE06's energies, as differences from r²SCAN+rVV10's. One-shot HSE06 is HSE06's energy and levels on r²SCAN+rVV10's orbitals, without self-consistency. There is no vibrational energy, substrate or electrode. The learned potential PET-MAD, with an electrostatic term of ours, relaxed 237 arrangements of a face on 1 cut between the layers of cations, with the inside held, and then 10 whole films. It also relaxed 7 starts made from the forms that like films take at another thickness or strain, in a smaller cell or in a like compound. With steps from PET-MAD, r²SCAN+rVV10 relaxed 1 structure. No larger cell was searched, and no other phase unless this film or a like one fell into it. Every atom was free, with no symmetry. The other functionals' values are single points on that structure and on its crystal's. Quantum ESPRESSO's are from its version 7.5, on PseudoDojo's norm-conserving files at 90 Ry. By our own marks, a film keeps its phase if at most a twentieth of its middle layers' bonds break, as few are new, and as vectors they lie within 0.42 Å of the crystal's on average. A bond that moves by over 1.2 Å counts as broken.", "known_errors": ["r²SCAN+rVV10's bare surface energies, as means over Wulff shapes, against 17 measured on oxides, nearly all by calorimetry on powders: 28% off on average (our mark is 25%), and 7 are too large in size; the changes between them are 79% off (mark 50%), and 37 of 49 go the right way. This missed our marks. The measurements disagree too: monoclinic ZrO2 has 3.45 J/m² by its heat of solution (Radha et al., 2009), and 1.93 by that of adsorbing water (Drazin and Castro, 2015).", "r²SCAN+rVV10's shifts of the outer atoms, against 18 from diffraction on TiO2, Al2O3, MgO and ZnO: 64% off on average (our mark is 40%), and 12 are too large in size; 16 of 18 have the right sign. This missed our marks.", "The crystals' ionisation energies in HSE06, one-shot or self-consistent, against 9 from photoemission on oxides and GaN: 7% off on average (our mark is 10%), and 3 are too large in size; the changes between them are 71% off (mark 50%), and 24 of 27 go the right way. This missed our marks.", "A search with twice the effort, from another seed, found a lower form, by over 0.02 J/m², in 0 of 40 bare films that keep their phase. The largest gain was 0.00 J/m², or 0% of their mean surface energy.", "The records give the forms so found, but a film with no such start may have missed as much.", "In PBEsol, Quantum ESPRESSO's energies for each area differ from VASP's by 1.1% on average, in 82 of our bare films.", "On average over the 319 of our bare ZrO2 films that had both, one-shot HSE06 differs from self-consistent HSE06 by 0.2% in the energy for each area, +0.05 eV (+0.6%) in the ionisation energy and +0.12 eV (+2.4%) in the gap."], "thickness_at_the_crystal's_density_nm": 2.22, "r²SCAN+rVV10_phase": "Of the 78 bonds that its middle has as cut, it has broken 0, and it has made 0 new. As vectors they lie 0.01 Å from the crystal's. The coordination there is 6.8. So it keeps its phase.", "energies": {"about": "The film's energy over that of its crystal, for the area of its two faces, so it's their mean.", "surface_energy_J_per_m2": {"r²SCAN+rVV10": 1.802, "r²SCAN": 1.589, "PBEsol": 1.491, "LDA": 1.691, "one-shot HSE06": 1.486, "PBEsol in Quantum ESPRESSO": 1.506, "spread_as_percent_of_the_main_value": 18}, "the_compound's_usual_phase": "monoclinic (P2₁/c)", "the_film's_energy_over_that_phase's_crystal_meV_per_cation": {"r²SCAN+rVV10": 355.6, "r²SCAN": 313.5, "PBEsol": 294.1, "LDA": 333.6, "one-shot HSE06": 293.2}}, "r²SCAN+rVV10_stress": {"about": "The film's stress beyond its crystal's, as the mean of its two faces. It's positive where a face would shrink, and x is along the cell's first axis.", "surface_stress_N_per_m": {"xx": -1.31, "yy": 2.11, "xy": 0.25}}, "levels_eV": {"the_top's_vacuum_over_the_bottom's": {"r²SCAN+rVV10": 0.0, "r²SCAN": 0.0, "PBEsol": 0.0, "LDA": 0.0}, "about_the_edges": "Against the vacuum beside each face. The film's own edges are its last filled and first empty levels, wherever in the film they lie. The crystal's edges are those of the bulk, placed by the mean potential at the middle layers' cations, so they leave out surface states and confinement.", "the_film's_own_edges": {"r²SCAN+rVV10": {"top": {"ionisation_energy": 6.3, "electron_affinity": 2.12}, "bottom": {"ionisation_energy": 6.3, "electron_affinity": 2.12}, "gap": 4.18}, "one-shot HSE06": {"top": {"ionisation_energy": 7.05, "electron_affinity": 1.69}, "bottom": {"ionisation_energy": 7.05, "electron_affinity": 1.69}, "gap": 5.36}}, "the_crystal's_edges": {"r²SCAN+rVV10": {"top": {"ionisation_energy": 6.28, "electron_affinity": 2.14}, "bottom": {"ionisation_energy": 6.28, "electron_affinity": 2.13}, "gap": 4.15}, "one-shot HSE06": {"top": {"ionisation_energy": 7.01, "electron_affinity": 1.7}, "bottom": {"ionisation_energy": 7.01, "electron_affinity": 1.7}, "gap": 5.31}}}, "r²SCAN+rVV10_structure": {"about": "Coordinations are Hoppe's effective ones, with their weighted bond lengths. An anion's charge is Bader's, with its hydrogens'. A face's anions are those down to 1.2 Å under its outer layer of cations.", "space_group_within_0.05_A": "P-1", "its_cut_leaves_two_like_faces": true, "the_crystal": {"coordination": 6.7, "bond_A": 2.143, "bader_charge_e": 2.67, "anions": ["4 O on 3 cations at 2.10 Å, -1.31 e", "4 O on 4 cations at 2.21 Å, -1.36 e"]}, "layers_of_cations_from_the_top": {"coordination": [5.2, 6.4, 6.8, 6.7, 6.8, 6.7, 6.7, 6.8, 6.7, 6.8, 6.4, 5.2], "bond_A": [2.078, 2.139, 2.142, 2.145, 2.144, 2.143, 2.143, 2.143, 2.145, 2.141, 2.138, 2.078], "bader_charge_e": [2.6, 2.66, 2.67, 2.67, 2.67, 2.67, 2.67, 2.67, 2.67, 2.67, 2.66, 2.6]}, "spacings_between_them_A": [1.287, 2.27, 1.508, 2.165, 1.541, 2.151, 1.541, 2.165, 1.508, 2.271, 1.287], "their_changes_from_the_crystal's_percent": [-17.1, 5.8, -2.8, 0.9, -0.7, 0.2, -0.7, 0.9, -2.8, 5.9, -17.0], "each_face's_anions_and_any_foreign_ones_inside": {"top": ["1 O on 2 cations at 1.98 Å, -1.21 e", "4 O on 3 cations at 2.14 Å, -1.33 e"], "bottom": ["1 O on 2 cations at 1.98 Å, -1.21 e", "4 O on 3 cations at 2.14 Å, -1.33 e"]}, "cell_A": [[5.13, 0.0, 0.0], [0.84, 7.395, 0.0], [0.0, 0.0, 34.8]], "fractional_positions": {"O": "0.0959 0.5005 0.7992; 0.6677 0.1360 0.7960; 0.5900 0.6580 0.7911; 0.0831 0.8645 0.7710; 0.2459 0.1753 0.7617; 0.7543 0.3757 0.7396; 0.6461 0.8916 0.7352; 0.2823 0.5194 0.7309; 0.1565 0.0015 0.6939; 0.7900 0.6331 0.6892; 0.6875 0.1500 0.6849; 0.1866 0.3493 0.6605; 0.3384 0.6696 0.6574; 0.8324 0.8713 0.6335; 0.7323 0.3896 0.6299; 0.3610 0.0133 0.6251; 0.2417 0.5040 0.5873; 0.8728 0.1292 0.5827; 0.7712 0.6474 0.5786; 0.2685 0.8481 0.5540; 0.4188 0.1689 0.5522; 0.9149 0.3694 0.5277; 0.8142 0.8886 0.5236; 0.4441 0.5121 0.5191; 0.3251 0.0038 0.4810; 0.9549 0.6273 0.4765; 0.8542 0.1465 0.4724; 0.3503 0.3469 0.4479; 0.5004 0.6678 0.4462; 0.9979 0.8685 0.4215; 0.8961 0.3870 0.4174; 0.5272 0.0117 0.4128; 0.4080 0.5032 0.3750; 0.0366 0.1266 0.3702; 0.9364 0.6449 0.3666; 0.4307 0.8468 0.3425; 0.5819 0.1671 0.3397; 0.0811 0.3666 0.3152; 0.9786 0.8838 0.3109; 0.6118 0.5144 0.3062; 0.4864 0.9988 0.2691; 0.1225 0.6252 0.2649; 0.0141 0.1415 0.2605; 0.5230 0.3421 0.2381; 0.6849 0.6531 0.2292; 0.1784 0.8594 0.2090; 0.1005 0.3814 0.2041; 0.6723 0.0167 0.2008", "Zr": "0.4471 0.9284 0.7840; 0.4389 0.3958 0.7820; 0.9243 0.6295 0.7527; 0.9153 0.1030 0.7393; 0.5218 0.4287 0.6855; 0.5224 0.8830 0.6760; 0.9990 0.1351 0.6418; 0.0032 0.5938 0.6331; 0.6005 0.9247 0.5794; 0.6056 0.3835 0.5710; 0.0810 0.6334 0.5354; 0.0872 0.0926 0.5265; 0.6819 0.4231 0.4736; 0.6881 0.8824 0.4647; 0.1634 0.1325 0.4291; 0.1685 0.5912 0.4207; 0.7656 0.9224 0.3670; 0.7698 0.3810 0.3583; 0.2462 0.6334 0.3241; 0.2468 0.0880 0.3145; 0.8531 0.4141 0.2608; 0.8439 0.8880 0.2473; 0.3294 0.1218 0.2180; 0.3213 0.5890 0.2161"}}, "run_times": ["a search of the faces with the learned potential PET-MAD, 2 runs (72 atoms): 124 to 329 s each on 16 vCPUs (AMD EPYC).", "relaxations with the learned potential PET-MAD, 2 runs (72 atoms): 46 to 47 s each on 8 vCPUs (AMD EPYC, Intel Xeon).", "a film's PBEsol single point in Quantum ESPRESSO (72 atoms): 1,230 s on 32 vCPUs (AMD EPYC).", "a crystal's PBEsol single point in Quantum ESPRESSO (12 atoms): 91 s on 8 vCPUs (AMD EPYC)."]}